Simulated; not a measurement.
{"formula": "NbMoSe4", "space_group": "P-6m2", "property": "band gap", "method": {"name": "HSE06, without phonons or spin–orbit coupling", "program": "dft", "known_error": "In our one test on a magnet of a 4d or 5d metal HSE06's gap was about 2 eV wider than the measured one, and in 44 magnetic insulators of 3d metals it missed by 0.7 eV on average."}, "notes": ["Whether the gap is direct is judged in the zone of the magnetic cell, which is 4 times as large as the crystal's primitive cell and folds its bands.", "An atomic sphere holds only a third to three quarters of a 4d or 5d ion's spin.", "The remaining notes are on the crystal's structure and ground state.", "r²SCAN+rVV10 can give a metal moments that are too large, or that the real one lacks, and can choose the wrong order."], "caution": "Some of these results are doubtful; see the notes after them.", "structure": {"cell": {"a": 3.385, "c": 13.02}, "sites": [["Nb", "1a", 0, 0, 0], ["Mo", "1d", "1/3", "2/3", 0.5], ["Se", "2g", 0, 0, 0.3748], ["Se", "2h", "1/3", "2/3", 0.1303]], "relaxed_in": "r²SCAN+rVV10", "starting_structure": "a calculated one from the Open Quantum Materials Database"}, "values": {"band_gap_eV": 0.17, "gap_type": "indirect, but nearly direct", "least_direct_gap_eV": 0.18, "sizes_of_the_largest_moments_within_atomic_spheres_μB": {"Nb": 0.55}}, "ground_state": {"method": "r²SCAN+rVV10", "program": "dft", "energy_above_hull_meV_per_atom": 16, "band_gap_eV": 0.0, "magnetic_order": "antiferromagnetic"}, "notes_on_the_results": {"notes": ["HSE06 can hold up moments and open a false gap in a compound of a 4d or 5d metal that is really a metal, as many ruthenates and molybdates are.", "The remaining notes are on the crystal's structure and ground state.", "In its magnetic order, a distortion shifts atoms by up to 0.01 Å, which is averaged out in the structure that is given.", "The ground state's bands, in r²SCAN+rVV10, touch or overlap only slightly, and that functional can close a real gap."]}, "run_times": {"this_property": ["HSE06 single point with band energies, 3 runs (24 atoms, 32 k-points, bands at 4 k-points, spin-polarised): 3.0 to 3.5 min each on 32 vCPUs (AMD EPYC), summing to 9.9 min.", "PBEsol+U single point, 2 runs (24 atoms, 6 k-points, spin-polarised): 26 s each on 4 vCPUs (AMD EPYC).", "PBEsol+U search for the lowest filling of the orbitals (24 atoms, 6 k-points, spin-polarised, light settings): 1.8 min on 4 vCPUs (AMD EPYC).", "Together these used 5.5 vCPU-hours."]}}